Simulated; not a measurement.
{"formula": "Ca2RhPtP2", "space_group": "Pmc2_1", "property": "Bader charges", "method": {"name": "r²SCAN, with Bader's analysis of the density", "program": "our DFT code", "known_error": "In our tests on over 100 crystals, our DFT code's and VASP's mean charges of an element differed by 0.01 e in the median, and by about 0.3 e at most, in perchlorates, where our DFT code's match a calculation with all the electrons."}, "notes": ["Sites are numbered by element in the order of the structure's list, and are given only where an element's atoms differ by 0.05 e or more.", "A Bader charge is not an oxidation state: in a salt it's usually smaller, and in an alloy it also counts how the atoms share the space.", "Our own script averages the atoms' charges, and gives any maximum of the density on a bond between two like atoms of a non-metal or metalloid to those atoms.", "Electrons between the atoms, as in an electride, count as an atom's unless the density has a maximum there.", "The values leave out spin–orbit coupling."], "values": {"mean_charges_e": {"Ca": 1.43, "Rh": -0.6, "Pt": -0.89, "P": -0.69}, "charges_of_unlike_sites_e": {"Ca1": 1.41, "Ca2": 1.46, "P1": -0.91, "P2": -0.47}, "mean_basin_volumes_Å3": {"Ca": 13.2, "Rh": 22.5, "Pt": 25.4, "P": 21.3}}, "structure": {"cell": {"a": 4.313, "b": 8.272, "c": 6.553}, "sites": [["Ca", "2a", 0, 0.0894, 0], ["Ca", "2a", 0, 0.3676, 0.4472], ["Rh", "2b", 0.5, 0.1551, 0.6886], ["Pt", "2b", 0.5, 0.3375, 0.0842], ["P", "2b", 0.5, 0.1177, 0.3262], ["P", "2b", 0.5, 0.418, 0.7522]], "relaxed_in": "r²SCAN", "starting_structure": "a calculated one, made by putting other elements into a structure from the Materials Project or the Crystallography Open Database and relaxing it with the learned potential PET-OMat"}, "ground_state": {"method": "r²SCAN", "program": "our DFT code", "energy_above_hull_meV_per_atom": 39, "magnetic_order": "none"}, "run_times": {"this_property": ["Our DFT code, r²SCAN single point with Bader charges (12 atoms, 360 k-points): 59 s on 4 vCPUs (AMD EPYC)."]}}